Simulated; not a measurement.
{"material": "amorphous SiO₂/largely crystalline HfO₂ with an oxide layer of 75% Lu and 25% V", "family": "dipole layers between amorphous silica and largely crystalline hafnia", "design": {"dopant": "Lu", "codopant": "V", "share": 25}, "added_cations_1e14_per_cm2": {"Lu": 5.44, "V": 1.81}, "method": "Learned potentials made this structure. NEP89 quenched the two films, and PET-MAD relaxed them, and then, with every mass set to 25 u, melted the middle of the stack at 5000 K, held it at 3200 K for 4.5 ps, cooled it to 1400 K in 9 ps and then to 100 K, and relaxed it. r²SCAN at 500 eV (PAW, Γ point, dipole correction) then relaxed it for up to 12 steps, towards 0.12 eV/Å. Atoms tagged 0 stayed where the potentials put them, and those tagged 2 moved as one body. The undoped stacks' and crystalline oxides' values were calculated beforehand in the DFT code, with the same PAW files. A threshold shift is the vacuum step of a blank, which is the same stack with a layer of HfO₂, less this stack's.", "check_against_measurements": "This method missed its check: for six elements, differences between mean shifts were 0.32 V off, where 0.25 was allowed and predicting no change gives 0.44. That supports a large change's direction, and not its size. The other quantities are unchecked. No measured shift was compared for Lu. No measured shift was compared for V.", "limits": "There is no silicon channel, gate metal or fixed charge, and the layer was put at the interface by hand. The potentials have no explicit long-range electrostatics. PET-MAD's energies favour large dipoles more than r²SCAN's do, so it probably exaggerates differences between layers. The slab's free faces can set its gap. The melt's height is fixed by an assumed volume for each oxide, which the added thickness mostly repeats.", "note": "This is one small glass. Its step scatters from glass to glass by 0.6 to 1.2 V, depending on the layer, so only the mean of many is a prediction. A state's shares are as the DFT code divides it among the atoms, and another division would give other shares.", "zero_of_the_shifts": "The blank only adds HfO₂ to HfO₂, which should shift nothing, yet its vacuum step lies 0.26 ± 0.05 V from that of the stack with no layer, for an unknown cause. So the zero of these shifts is unsure by about that much, and those from the blank were mostly more negative than the measured ones. This layer's mean shift is negative from the blank and positive from the stack with no layer, so the calculation doesn't show which way it moves a threshold.", "threshold_shift_of_all_cells_V": {"mean": -0.107, "standard_error": 0.081, "cells": 127, "mean_from_the_stack_with_no_layer": 0.166}, "r2SCAN": {"vacuum_step_hafnia_less_silica_eV": -0.962, "slab_gap_eV": 2.173, "highest_filled_state_shares": {"O": 0.87, "Si": 0.01, "Hf": 0.0, "V": 0.0, "Lu": 0.12}, "lowest_empty_state_shares": {"O": 0.27, "Si": 0.0, "Hf": 0.02, "V": 0.69, "Lu": 0.01}, "threshold_shift_V": -0.004, "largest_force_left_eV_per_angstrom": 0.059, "dopants": {"Lu": {"effective_coordination_number": 4.52, "oxygen_bond_angstrom": 2.176, "share_of_its_oxygens_on_Si": 0.45, "share_of_its_oxygens_on_Hf": 0.41}, "V": {"effective_coordination_number": 3.87, "oxygen_bond_angstrom": 1.718, "share_of_its_oxygens_on_Si": 0.12, "share_of_its_oxygens_on_Hf": 0.62}}, "Si_O_Si_bridges": 43, "oxygens_on_one_Si": 10, "O_O_bonds": 0}, "HSE06_on_that_structure": {"vacuum_step_hafnia_less_silica_eV": -1.007, "slab_gap_eV": 3.391}, "structure_from_the_learned_potentials": {"cell_angstrom": [10.5, 10.5, 29.0], "elements": "O Si Si Si O O O Si O O O O O O O Si O O Si Si O O Si O O Si O O Si O Si O Si O Si O O O Si O O O O O Si Si O O O Si O O O O Si O O Si O O O O O Si O Si O Si Si Si O O O O Hf O O O Hf Hf O Hf O Hf Hf O O Hf O O O O Hf O O O O Hf Hf O O O Hf O O Hf O O O O Hf O Hf Hf O O Hf Hf Hf O O O O O O O O O Hf O O Hf Hf Hf Hf O O O O Hf O O O O O O V Lu O O O O O V O O Lu Lu Lu O O O O Lu O Lu", "tags": "0001010110010101001110110111000101111000000100001001010101111010110001011212121111122222121211121222222211212221121212112122121111212212112221111111111111111111111111", "positions_angstrom": [[7.743, 0.365, 5.416], [9.655, 6.299, 8.035], [7.18, 1.645, 6.291], [6.36, 7.706, 12.41], [1.966, 5.513, 5.618], [2.857, 3.77, 9.587], [10.245, 7.582, 7.25], [2.259, 9.456, 10.157], [1.847, 0.432, 10.675], [6.762, 8.245, 5.222], [7.498, 1.3, 7.869], [9.703, 0.609, 9.982], [8.402, 5.485, 7.384], [4.738, 1.065, 11.572], [0.429, 5.288, 7.956], [8.386, 0.678, 10.895], [3.124, 0.401, 6.642], [3.268, 7.054, 7.38], [1.923, 9.461, 13.716], [7.44, 3.73, 11.651], [5.115, 6.723, 12.099], [9.973, 4.476, 5.665], [4.05, 5.884, 11.185], [4.018, 1.8, 14.869], [5.882, 6.712, 7.209], [1.283, 7.274, 11.847], [5.847, 9.236, 12.22], [7.251, 10.383, 10.007], [1.796, 0.036, 7.512], [5.55, 1.588, 6.092], [4.544, 6.226, 7.967], [1.147, 8.446, 10.743], [3.195, 3.532, 8.059], [9.23, 6.726, 9.519], [8.952, 6.354, 11.056], [0.538, 2.646, 10.879], [10.322, 6.569, 11.921], [1.057, 1.199, 8.407], [6.973, 10.341, 8.418], [4.412, 6.795, 5.082], [4.245, 4.676, 7.585], [9.366, 8.758, 5.23], [4.045, 2.17, 8.168], [2.515, 6.372, 11.388], [7.913, 9.271, 5.811], [8.308, 4.665, 5.987], [7.144, 5.593, 5.183], [2.264, 9.379, 8.558], [7.424, 4.056, 13.247], [2.872, 6.86, 5.803], [5.365, 10.351, 8.06], [4.526, 6.221, 9.624], [7.734, 9.245, 7.459], [3.742, 9.164, 10.726], [6.051, 6.814, 5.597], [8.74, 4.729, 11.226], [7.751, 3.126, 5.961], [9.56, 0.134, 13.597], [8.68, 10.358, 12.254], [3.983, 4.427, 11.98], [1.65, 7.926, 13.3], [1.903, 3.441, 7.047], [7.674, 7.218, 11.552], [0.908, 4.65, 6.524], [6.238, 3.889, 10.648], [4.473, 10.043, 11.894], [0.64, 10.018, 6.541], [0.274, 8.526, 6.05], [4.538, 0.976, 7.21], [0.661, 1.343, 9.989], [1.712, 7.989, 5.412], [8.096, 2.216, 11.397], [0.746, 1.974, 18.037], [2.137, 5.752, 22.096], [4.711, 2.11, 19.84], [10.11, 2.256, 21.89], [6.113, 9.257, 18.277], [2.138, 9.252, 22.099], [1.998, 0.553, 18.554], [4.677, 5.891, 19.784], [6.054, 5.746, 18.37], [7.263, 3.978, 18.57], [3.67, 7.829, 19.18], [3.604, 9.251, 23.497], [6.268, 0.508, 22.395], [7.383, 2.259, 22.098], [4.856, 5.757, 21.913], [6.268, 7.506, 22.395], [3.553, 0.333, 19.851], [4.899, 0.505, 23.869], [2.268, 9.712, 15.289], [7.714, 4.008, 23.914], [7.388, 7.521, 18.506], [2.701, 3.812, 16.292], [10.205, 3.812, 16.678], [7.381, 9.257, 22.1], [5.219, 9.738, 15.237], [3.604, 2.25, 23.497], [8.86, 2.256, 23.478], [10.153, 7.506, 23.844], [7.712, 0.509, 23.912], [10.109, 5.755, 21.89], [3.602, 5.751, 23.495], [4.855, 9.256, 21.914], [8.815, 0.463, 19.913], [9.905, 9.221, 19.727], [2.456, 7.5, 23.913], [8.683, 7.708, 19.952], [2.456, 4.001, 23.913], [4.899, 7.502, 23.87], [1.024, 0.501, 22.378], [1.143, 9.22, 18.227], [1.82, 7.304, 18.648], [1.024, 4.001, 22.375], [0.843, 0.516, 20.228], [2.455, 0.5, 23.918], [1.688, 3.894, 18.005], [8.86, 5.755, 23.477], [9.891, 2.339, 19.771], [3.25, 2.648, 18.608], [10.154, 4.003, 23.846], [8.63, 9.278, 17.985], [10.151, 0.506, 23.845], [4.899, 4.004, 23.871], [7.098, 3.801, 16.379], [4.856, 2.258, 21.914], [0.848, 3.752, 19.978], [8.433, 3.7, 20.071], [4.88, 9.294, 19.837], [5.971, 7.509, 20.257], [2.138, 2.25, 22.099], [7.203, 9.104, 15.475], [1.023, 7.502, 22.375], [8.859, 9.255, 23.477], [7.442, 0.438, 18.404], [7.382, 5.756, 22.098], [8.585, 5.653, 17.979], [5.599, 4.011, 20.165], [7.714, 7.506, 23.912], [6.268, 4.007, 22.396], [10.109, 9.256, 21.89], [0.842, 6.052, 17.355], [0.866, 7.602, 20.247], [6.09, 0.536, 20.205], [1.217, 4.142, 13.599], [2.913, 5.431, 18.907], [3.821, 0.148, 15.444], [4.716, 3.134, 16.507], [7.204, 7.437, 16.46], [5.947, 2.278, 18.252], [0.643, 10.344, 13.311], [3.64, 0.398, 17.102], [6.769, 7.59, 13.972], [9.774, 5.438, 16.727], [9.492, 1.723, 14.013], [8.543, 2.221, 18.061], [10.192, 3.403, 12.585], [3.155, 3.898, 14.022], [6.837, 5.477, 14.895], [9.132, 5.81, 15.256], [8.949, 9.607, 14.672], [4.89, 4.699, 15.06], [3.372, 9.997, 13.148], [8.552, 2.316, 15.93], [7.357, 0.566, 16.318], [4.447, 2.857, 10.6]]}, "structure_after_r2SCAN": {"cell_angstrom": [10.5, 10.5, 29.0], "elements": "O Si Si Si O O O Si O O O O O O O Si O O Si Si O O Si O O Si O O Si O Si O Si O Si O O O Si O O O O O Si Si O O O Si O O O O Si O O Si O O O O O Si O Si O Si Si Si O O O O Hf O O O Hf Hf O Hf O Hf Hf O O Hf O O O O Hf O O O O Hf Hf O O O Hf O O Hf O O O O Hf O Hf Hf O O Hf Hf Hf O O O O O O O O O Hf O O Hf Hf Hf Hf O O O O Hf O O O O O O V Lu O O O O O V O O Lu Lu Lu O O O O Lu O Lu", "tags": "0001010110010101001110110111000101111000000100001001010101111010110001011212121111122222121211121222222211212221121212112122121111212212112221111111111111111111111111", "positions_angstrom": [[7.743, 0.365, 5.416], [9.655, 6.299, 8.035], [7.18, 1.645, 6.291], [6.36, 7.487, 12.392], [1.966, 5.513, 5.618], [2.875, 3.748, 9.593], [10.245, 7.582, 7.25], [2.262, 9.374, 10.158], [1.861, 0.356, 10.679], [6.762, 8.245, 5.222], [7.498, 1.3, 7.869], [9.749, 0.461, 9.936], [8.402, 5.485, 7.384], [4.764, 0.899, 11.604], [0.429, 5.288, 7.956], [8.449, 0.516, 10.869], [3.124, 0.401, 6.642], [3.268, 7.054, 7.38], [1.991, 9.189, 13.716], [7.504, 3.552, 11.542], [5.08, 6.553, 12.098], [9.973, 4.476, 5.665], [4.043, 5.719, 11.143], [4.238, 1.414, 14.757], [5.882, 6.712, 7.209], [1.296, 7.097, 11.795], [5.886, 9.033, 12.195], [7.258, 10.307, 9.996], [1.796, 0.036, 7.512], [5.55, 1.588, 6.092], [4.544, 6.226, 7.967], [1.181, 8.329, 10.749], [3.195, 3.532, 8.059], [9.254, 6.719, 9.518], [8.958, 6.205, 11.009], [0.509, 2.545, 10.901], [10.328, 6.394, 11.888], [1.057, 1.199, 8.407], [6.973, 10.341, 8.418], [4.412, 6.795, 5.082], [4.245, 4.676, 7.585], [9.366, 8.758, 5.23], [4.045, 2.17, 8.168], [2.496, 6.18, 11.296], [7.913, 9.271, 5.811], [8.308, 4.665, 5.987], [7.144, 5.593, 5.183], [2.264, 9.379, 8.558], [7.541, 3.884, 13.134], [2.872, 6.86, 5.803], [5.365, 10.351, 8.06], [4.56, 6.171, 9.618], [7.734, 9.245, 7.459], [3.752, 9.053, 10.693], [6.051, 6.814, 5.597], [8.754, 4.578, 11.063], [7.751, 3.126, 5.961], [9.642, -0.144, 13.519], [8.761, 10.128, 12.176], [4.022, 4.257, 11.942], [1.703, 7.667, 13.272], [1.903, 3.441, 7.047], [7.655, 7.016, 11.509], [0.908, 4.65, 6.524], [6.268, 3.649, 10.572], [4.521, 9.861, 11.883], [0.64, 10.018, 6.541], [0.274, 8.526, 6.05], [4.538, 0.976, 7.21], [0.668, 1.263, 9.993], [1.712, 7.989, 5.412], [8.164, 2.039, 11.375], [0.911, 1.483, 17.942], [2.305, 5.237, 21.985], [4.87, 1.605, 19.736], [10.278, 1.742, 21.779], [6.277, 8.758, 18.148], [2.306, 8.738, 21.988], [2.156, 0.051, 18.429], [4.838, 5.397, 19.676], [6.197, 5.248, 18.252], [7.424, 3.491, 18.515], [3.854, 7.321, 19.058], [3.771, 8.736, 23.386], [6.436, -0.007, 22.284], [7.551, 1.744, 21.986], [5.023, 5.242, 21.801], [6.436, 6.991, 22.284], [3.733, -0.184, 19.698], [5.066, -0.01, 23.758], [2.362, 9.395, 15.282], [7.882, 3.493, 23.802], [7.555, 7.013, 18.4], [2.863, 3.341, 16.221], [10.354, 3.321, 16.635], [7.548, 8.743, 21.989], [5.348, 9.314, 15.174], [3.771, 1.736, 23.386], [9.028, 1.741, 23.366], [10.32, 6.992, 23.733], [7.88, -0.006, 23.801], [10.277, 5.24, 21.778], [3.77, 5.236, 23.383], [5.023, 8.742, 21.802], [8.991, -0.044, 19.829], [10.085, 8.723, 19.603], [2.623, 6.986, 23.802], [8.863, 7.215, 19.824], [2.623, 3.486, 23.801], [5.067, 6.988, 23.759], [1.192, -0.014, 22.266], [1.305, 8.725, 18.106], [2.001, 6.813, 18.53], [1.191, 3.486, 22.264], [1.026, 0.01, 20.114], [2.623, -0.014, 23.806], [1.85, 3.407, 17.933], [9.028, 5.24, 23.366], [10.061, 1.836, 19.677], [3.401, 2.196, 18.566], [10.322, 3.488, 23.734], [8.788, 8.804, 17.854], [10.319, -0.009, 23.734], [5.067, 3.49, 23.76], [7.215, 3.36, 16.297], [5.024, 1.743, 21.803], [1.007, 3.252, 19.893], [8.611, 3.216, 19.994], [5.052, 8.783, 19.724], [6.148, 7.003, 20.143], [2.306, 1.735, 21.988], [7.343, 8.702, 15.467], [1.191, 6.987, 22.264], [9.027, 8.741, 23.366], [7.598, -0.046, 18.346], [7.55, 5.242, 21.987], [8.745, 5.16, 17.874], [5.783, 3.514, 20.063], [7.881, 6.991, 23.8], [6.436, 3.492, 22.284], [10.276, 8.741, 21.779], [0.988, 5.595, 17.227], [1.054, 7.106, 20.127], [6.261, 0.02, 20.099], [1.308, 3.857, 13.617], [3.056, 4.948, 18.821], [3.979, -0.222, 15.335], [4.903, 2.687, 16.428], [7.395, 6.95, 16.35], [6.118, 1.784, 18.174], [0.734, 10.089, 13.283], [3.817, 0.062, 16.991], [6.826, 7.302, 13.93], [9.939, 4.95, 16.621], [9.563, 1.443, 13.943], [8.704, 1.734, 18.0], [10.183, 3.275, 12.648], [3.265, 3.565, 13.997], [6.959, 5.145, 14.876], [9.293, 5.267, 15.13], [9.028, 9.311, 14.577], [5.034, 4.306, 15.017], [3.444, 9.746, 13.159], [8.652, 1.874, 15.881], [7.447, 0.145, 16.278], [4.439, 2.676, 10.562]]}, "run_times": ["melt and quench of 2 cells with the learned potential PET-MAD, 64 runs (166 atoms): 2,154 to 5,784 s each on 4 vCPUs (AMD EPYC, Intel Xeon).", "r²SCAN relaxation, 128 runs (166 atoms): 105 to 1,331 s each on 16 vCPUs (AMD EPYC, Intel Xeon).", "HSE06 single point, 4 runs (166 atoms): 448 to 877 s each on 16 vCPUs (AMD EPYC, Intel Xeon)."]}